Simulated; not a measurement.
{"conductor": "Cu (fcc)", "boundary": "Σ13 (431)[-111] symmetric tilt boundary", "disorientation_deg": 27.8, "guest": "W", "series": ["The resistance that guests add to the Σ13 (431)[-111] symmetric tilt boundary of Cu (fcc)", "The resistance that W adds to conductors' grain boundaries"], "method": "Landauer transmission at zero bias between two semi-infinite perfect crystals, from plane-wave PAW DFT in our DFT code, in r²SCAN, PBEsol and LAK (the meta-GGA of Lebeda, Aschebrock and Kümmel), all on one structure. The junction's potential comes from a slab of 138 atoms, with about 15 Å or more of each crystal, k-points that span 38 Å or more, a Gaussian smearing of 0.1 eV and no search for lower electronic states. Each crystal's potential comes from a bulk run of its own. The plane waves fade out smoothly around 450 eV in r²SCAN, 360 eV in PBEsol and 570 eV in LAK. The conductance per area, G, is averaged over the electrons' energies at 300 K, with the atoms at rest, and is summed over 391 inequivalent k-points in r²SCAN, which the program refined. With G₁ and G₂ the perfect crystals' ballistic conductances, the specific resistance is 1/G − (1/G₁ + 1/G₂)/2, a formula that takes the arriving electrons' directions to be randomised. 1 fΩ m² is 10⁻¹⁵ Ω m². Those sizes and methods are of the cell with 3.07 guests per nm². The clean boundary has the same cutoffs, in its own repeat.", "structure_found_by": "The clean boundary is flat, ordered and at 0 K. 692 trials on interatomic potentials, ranked by the learned potential PET-MAD, proposed its forms. r²SCAN relaxed the best in a periodic bicrystal, whose boundaries are about 12 Å apart, and this is the lowest that ended soundly, or the simplest that ties with it. It was then set between two perfect crystals at r²SCAN's lattice, which were held at the offset of that bicrystal's grains, and r²SCAN relaxed the 19 Å between them again, in a slab with about 7 Å or more of each. At 1.02 guests per nm², a learned potential proposed the guest's sites, r²SCAN relaxed 7 of them, and the lowest sound one was taken. Each denser cell starts from that site in a smaller repeat, with no new search, so it needn't be the lowest form at its coverage, and whether it would form wasn't calculated. Every cell was relaxed as a bicrystal with guests at one of its two boundaries, whose grains could part and slide, and then between perfect crystals as the clean one was. The guests are an ordered array, and not a random one. The dilute guest had no moment over 0.1 μB, so no cell has spin.", "tests": "On 15 ordered grain boundaries in 11 conductors, 25 Å of each crystal in the slab changed the resistance by at most 0.5%. Relaxing a region about 10 Å thicker around each of those boundaries changed its resistance by at most 2%. As a second code, SIESTA with TBtrans repeated 200 of our smaller ordered boundaries in PBEsol, on the same structures and by the same formula. Of those, 95 had a guest, and 183 were drawn at random. It gave no result on 2 more. Our DFT code's whole resistance differed from SIESTA's by a median 1.3%, and by at most 20%. In seven null tests, in which the guest was the host's own atom in a shaken supercell, the resistance came within 1.5% of the clean boundary's, and our margin for a real change is twice that. Without the refined run, what the guests add in the main method moved by a median 0.2% of the clean boundary's resistance, and by at most 3%, in 51 cells of 19 cases. A null test at copper's coherent twin was then 3.6% off, so without that run the margin is 7% at a boundary that reflects under a tenth.", "lab_check": "We found no usable measurement of what a known amount of an impurity adds to a boundary's resistance. On elemental metals' clean boundaries this method missed its lab check, as in earlier studies, since real polycrystals resisted up to several times as much.", "the_dilute_site": {"about": "In r²SCAN, PBEsol and RPBE, on r²SCAN's structures, scaled to each method's lattice, at a fixed length and at 0 K. A negative energy favours the boundary over the guest's lowest site in the bulk. In 20 tests, twice the area moved such an energy by about 0.04 eV on average (3 to 6% of the mean size), and by 0.2 eV at most. The lab check above isn't of these energies.", "sort": "in place of Cu", "distance_from_the_boundary's_plane_A": 0.0, "segregation_energy_eV": {"r²SCAN": -0.47, "PBEsol": -0.5, "RPBE": -0.26}}, "by_coverage": [{"guests_per_nm2": 1.02, "guests'_spacing_along_their_rows_and_between_those_A": [9.8, 10.0], "doubts": ["Some of these results are doubtful; see the notes after them."], "results": {"r²SCAN": {"specific_resistance_fOhm_m2": 0.407, "conductance_per_fOhm_m2": 0.7868, "perfect_crystal's_ballistic_conductance_per_fOhm_m2": 1.16, "percent_of_channels_reflected": 32.0, "program's_estimate_of_the_k_sum's_error_in_the_conductance_percent": 0.8}, "PBEsol": {"specific_resistance_fOhm_m2": 0.406, "conductance_per_fOhm_m2": 0.7878, "perfect_crystal's_ballistic_conductance_per_fOhm_m2": 1.16, "percent_of_channels_reflected": 32.0, "program's_estimate_of_the_k_sum's_error_in_the_conductance_percent": 0.8}, "LAK": {"specific_resistance_fOhm_m2": 0.409, "conductance_per_fOhm_m2": 0.785, "perfect_crystal's_ballistic_conductance_per_fOhm_m2": 1.16, "percent_of_channels_reflected": 32.1, "program's_estimate_of_the_k_sum's_error_in_the_conductance_percent": 0.8}}, "clean_boundary's_specific_resistance_fOhm_m2": {"r²SCAN": 0.141, "PBEsol": 0.141, "LAK": 0.146}, "added_resistance_fOhm_m2": {"r²SCAN": 0.265, "PBEsol": 0.265, "LAK": 0.262}, "added_as_percent_of_the_clean": {"r²SCAN": 188, "PBEsol": 188, "LAK": 179}, "agreement": "All 3 methods with a value have it raise the resistance, by 179% to 188%.", "in_r²SCAN": {"guest's_neighbours_within_1.25_times_its_shortest_bonds_A": {"Cu": [2.54, 2.59, 2.6, 2.61, 2.63, 2.63, 2.65, 2.66, 2.67, 3.05, 3.06, 3.08, 3.09, 3.17]}, "widening_over_the_clean_boundary_A": 0.02, "grains'_slide_from_the_start_A": 0.0, "largest_change_in_a_distance_under_3.5_A_from_the_start_A": 0.02, "guest's_Bader_charge_e": 0.62}, "notes_on_the_results": {"doubts": ["In r²SCAN and PBEsol and LAK this cell or the clean one lacks the second, refined self-consistent run, so their difference is less sure."]}}, {"guests_per_nm2": 3.07, "guests'_spacing_along_their_rows_and_between_those_A": [5.7, 5.8], "doubts": ["Some of these results are doubtful; see the notes after them."], "results": {"r²SCAN": {"specific_resistance_fOhm_m2": 0.978, "conductance_per_fOhm_m2": 0.5426, "perfect_crystal's_ballistic_conductance_per_fOhm_m2": 1.16, "percent_of_channels_reflected": 53.1, "program's_estimate_of_the_k_sum's_error_in_the_conductance_percent": 0.8}, "PBEsol": {"specific_resistance_fOhm_m2": 0.971, "conductance_per_fOhm_m2": 0.5449, "perfect_crystal's_ballistic_conductance_per_fOhm_m2": 1.16, "percent_of_channels_reflected": 52.9, "program's_estimate_of_the_k_sum's_error_in_the_conductance_percent": 0.8}, "LAK": {"specific_resistance_fOhm_m2": 0.975, "conductance_per_fOhm_m2": 0.543, "perfect_crystal's_ballistic_conductance_per_fOhm_m2": 1.15, "percent_of_channels_reflected": 52.9, "program's_estimate_of_the_k_sum's_error_in_the_conductance_percent": 0.8}}, "clean_boundary's_specific_resistance_fOhm_m2": {"r²SCAN": 0.141, "PBEsol": 0.141, "LAK": 0.146}, "added_resistance_fOhm_m2": {"r²SCAN": 0.836, "PBEsol": 0.83, "LAK": 0.828}, "added_as_percent_of_the_clean": {"r²SCAN": 591, "PBEsol": 590, "LAK": 566}, "agreement": "All 3 methods with a value have it raise the resistance, by 566% to 591%.", "in_r²SCAN": {"guest's_neighbours_within_1.25_times_its_shortest_bonds_A": {"Cu": [2.54, 2.57, 2.61, 2.61, 2.61, 2.65, 2.65, 2.67, 2.69, 2.92, 2.95, 2.97]}, "widening_over_the_clean_boundary_A": 0.04, "grains'_slide_from_the_start_A": 0.2, "largest_change_in_a_distance_under_3.5_A_from_the_start_A": 0.28, "guest's_Bader_charge_e": 0.64}, "notes_on_the_results": {"doubts": ["In r²SCAN and PBEsol and LAK this cell or the clean one lacks the second, refined self-consistent run, so their difference is less sure."]}}], "the_boundary": {"about": "In r²SCAN, for the clean boundary in the periodic bicrystal. A bond joins atoms within 3.05 Å. An atom is disturbed if its neighbours lie, as a root mean square, over a tenth of the shortest bond from their places in either grain.", "lattice_constants_A": [3.576, 3.576, 3.576], "energy_J_m2": 0.94, "excess_volume_A3_per_A2": 0.28, "repeat's_area_A2": 32.6, "the_boundary's_plane_is": "a mirror", "disturbed_atoms_per_nm2": 36.8, "net_bonds_missing_per_nm2": 24.5, "shortest_distances_A": {"bicrystal": {"Cu–Cu": 2.29}, "bulk": {"Cu–Cu": 2.53}}}, "structure_at_3.07_guests_per_nm2": {"guest's_place_among_the_atoms_between_counted_from_0": 27, "repeat_in_the_plane_A": [[6.1932, 0.0, 0.0], [2.0644, 5.2632, 0.0]], "lower_crystal": {"fills_the_heights_below_A": 2.946, "vectors_A": [[2.0644, 5.2632, 0.0], [-6.1932, 0.0, 0.0], [-2.0644, 1.417, 0.3506]], "atoms_A": [["Cu", 6.194, 4.557, 5.927]]}, "atoms_between_A": [["Cu", 2.065, 3.747, 3.12], ["Cu", 6.191, 5.163, 3.469], ["Cu", 2.062, 1.32, 3.825], ["Cu", 6.196, 2.734, 4.176], ["Cu", 4.125, 4.154, 4.524], ["Cu", 6.188, 0.304, 4.88], ["Cu", 4.134, 1.729, 5.208], ["Cu", 2.061, 3.142, 5.583], ["Cu", 6.187, 4.55, 5.922], ["Cu", 2.058, 0.715, 6.27], ["Cu", 6.205, 2.124, 6.652], ["Cu", 4.12, 3.548, 6.969], ["Cu", 2.045, 4.961, 7.353], ["Cu", 4.133, 1.133, 7.621], ["Cu", 2.078, 2.537, 8.072], ["Cu", 6.178, 3.923, 8.384], ["Cu", 2.041, 0.101, 8.692], ["Cu", 6.235, 1.503, 9.165], ["Cu", 4.13, 2.932, 9.441], ["Cu", 2.001, 4.361, 9.838], ["Cu", 4.111, 0.559, 9.95], ["Cu", 2.113, 1.893, 10.611], ["Cu", 6.175, 3.224, 10.897], ["Cu", 4.099, 4.753, 11.054], ["Cu", 4.233, 0.02, 12.154], ["Cu", 2.103, 3.76, 12.226], ["Cu", 4.247, 2.466, 12.286], ["W", 6.529, 1.081, 12.408], ["Cu", 4.248, 4.796, 13.405], ["Cu", 6.296, 3.341, 13.614], ["Cu", 2.287, 1.962, 13.9], ["Cu", 4.353, 0.64, 14.381], ["Cu", 2.195, 4.419, 14.628], ["Cu", 4.303, 2.992, 15.045], ["Cu", 6.436, 1.562, 15.285], ["Cu", 2.268, 0.169, 15.754], ["Cu", 6.378, 4.005, 16.067], ["Cu", 2.262, 2.598, 16.41], ["Cu", 4.339, 1.182, 16.792], ["Cu", 2.255, 5.026, 17.105], ["Cu", 4.32, 3.606, 17.483], ["Cu", 6.398, 2.185, 17.802], ["Cu", 2.262, 0.773, 18.182], ["Cu", 6.388, 4.613, 18.526], ["Cu", 2.259, 3.204, 18.874], ["Cu", 4.333, 1.786, 19.232], ["Cu", 0.197, 0.367, 19.57], ["Cu", 4.325, 4.212, 19.929], ["Cu", 6.394, 2.795, 20.277], ["Cu", 2.262, 1.382, 20.626], ["Cu", 6.392, 5.225, 20.978], ["Cu", 2.264, 3.809, 21.332]], "upper_crystal": {"fills_the_heights_above_A": 21.504, "vectors_A": [[-2.0644, -5.2632, 0.0], [6.1932, 0.0, 0.0], [2.0644, -1.417, 0.3506]], "atoms_A": [["Cu", 6.393, 4.617, 18.524]]}}, "run_times": ["r²SCAN relaxation between two leads, in our DFT code (92 atoms): 11 s on one H200.", "r²SCAN relaxation of a bicrystal and its third vector, in our DFT code, 2 runs (204 atoms): 11 to 22 s each on one H100.", "r²SCAN relaxation between two leads, in our DFT code, 2 runs (92 to 276 atoms): 16 to 27 s each on one H100.", "r²SCAN transmission in our DFT code, 2 runs (138 to 414 atoms): 78 to 368 s each on one H100.", "PBEsol transmission in our DFT code, 2 runs (138 to 414 atoms): 73 to 356 s each on one H100.", "LAK transmission in our DFT code, 2 runs (138 to 414 atoms): 100 to 431 s each on one H100.", "r²SCAN transmission in our DFT code (138 atoms): 2,221 s on 32 vCPUs (Intel Xeon).", "PBEsol transmission in our DFT code (138 atoms): 1,361 s on 32 vCPUs (AMD EPYC).", "LAK transmission in our DFT code (138 atoms): 2,374 s on 32 vCPUs (AMD EPYC).", "r²SCAN relaxation of a bicrystal and its third vector, in our DFT code, 2 runs (68 atoms): 109 to 138 s each on 16 vCPUs (AMD EPYC, Intel Xeon)."]}